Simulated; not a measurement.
{"formula": "Pb2Fe(CN)6", "space_group": "P-3", "property": "large polarons", "method": {"name": "r²SCAN+rVV10, by Fröhlich's model and Feynman's solution of it, from the band masses, the Born charges and the vibrations at Γ, with the response to a field in r²SCAN", "program": "dft", "known_error": "In our tests on six simple semiconductors and halides, the electrons' coupling lay within 20% of the value that follows from measurements in five (listed by Devreese, arXiv:cond-mat/0004497) and was half of it in CuCl (whose measured phonon we took from memory), and holes, edges of d or f bands and compounds of Pb, Bi or Po weren't tested."}, "notes": ["Spin–orbit coupling is left out. Where an edge is made of the levels of Pb, other than s levels, it can change that carrier's mass severalfold, and the other values change with the mass.", "Masses are in electron masses, at the polar phonons' energy from each band edge, and α is the Fröhlich coupling. The model leaves out short-range forces, which can trap a carrier whatever its α.", "Here k is in the reciprocal vectors of the cell that is given.", "The remaining notes are on the crystal's structure and ground state.", "The gap in r²SCAN+rVV10 is typically 20 to 30% too narrow, by our tests.", "With spin–orbit coupling a gap in r²SCAN+rVV10 is usually too narrow, so it needn't be nearer the real one than the gap without."], "values": {"electron_frohlich_coupling": 4.89, "electron_polaron_binding_meV": 148, "electron_polaron_mass_m_e": 7.7, "hole_frohlich_coupling": null, "hole_polaron_binding_meV": null, "hole_polaron_mass_m_e": null, "mean_longitudinal_polar_phonon_meV": 28}, "structure": {"cell": {"a": 7.121, "c": 5.27}, "sites": [["Pb", "2d", "1/3", "2/3", 0.3899], ["Fe", "1a", 0, 0, 0], ["C", "6g", 0.06, 0.2423, 0.8037], ["N", "6g", 0.0912, 0.3983, 0.6937]], "relaxed_in": "r²SCAN+rVV10", "starting_structure": "a calculated one from the Materials Project"}, "ground_state": {"method": "r²SCAN+rVV10", "program": "dft", "energy_above_hull_meV_per_atom": 207, "magnetic_order": "none"}, "notes_on_the_results": {"notes": ["ε∞ is 4.00 and ε₀ is 11.4, and 1/ε∞ − 1/ε₀, as a mean over directions, is 0.161. The longitudinal polar modes that screen most lie between 16 and 79 meV. One mean stands for them only roughly.", "Electrons, at a point near k = (0.43, −0.39, 0.05): the conductivity mass is 1.8, and α uses ⟨√m⟩² = 1.7. Summed over the polar modes, α is 4.89, and with a mean phonon of 28 meV the length √(ħ/2mω) is 8.9 Å. The polaron is bound by 148 meV, and its mass is 7.7. With the band's anisotropy, the coupling adds to the polaron's mass, to first order, as α = 5.42 would in a round band. By direction and band, the masses run from about 1.0 to 4.2 or more, so one mass stands for them only roughly. The band is no ellipsoid, and by a rough estimate its warping could change the polaron's mass by a tenth to a fifth.", "Holes, at A: the conductivity mass is 7.5, and α uses ⟨√m⟩² = 8.2. Summed over the polar modes, α is 10.87, and with a mean phonon of 28 meV the length √(ħ/2mω) is 4.0 Å. The polaron is bound by 436 meV, and its mass is 2400. With the band's anisotropy, the coupling adds to the polaron's mass, to first order, as α = 16.03 would in a round band. By direction and band, the masses run from about 2.1 to 24 or more, so one mass stands for them only roughly. The polaron's binding and mass are unsure, since so strongly coupled a carrier may well trap itself and hop, which a large polaron's model doesn't describe. Many carriers would lie further from the edge than the band was followed, so the conductivity mass and the polaron's mass are rough. None of these numbers for the holes counts as a value, since in r²SCAN+rVV10 another valley at M, or a flat stretch of the band, lies within 0.05 eV of their edge, and the model leaves that out.", "Each band within 0.12 eV of an edge is calculated out to 0.4 Å⁻¹ from it, and interpolated smoothly between the calculated directions. The conductivity mass is from the carriers' mean squared speed in those bands, by Boltzmann's weights. Their kT is set to two fifths of the phonons' energy, so that a parabolic band's current would be carried at that energy.", "For the coupling and the range of masses, a band is taken as a parabola in each direction, which understates α and the polaron's mass where it flattens further out. Where it doesn't reach the phonons' energy, the parabola is fitted where it comes nearest to that, and is rough. In the coupling, a split-off band counts by its Boltzmann factor at 300 K, or is left out if it's over 0.04 eV away and flat in some direction. A polaron's mass is the conductivity mass times the factor that Feynman's whole solution gives for the ellipsoid that best fits its band."]}, "run_times": {"this_property": ["r²SCAN+rVV10 finite-difference Γ-point phonons with their ground state (15 atoms, 48 k-points): 52 s on 16 vCPUs (Intel Xeon).", "r²SCAN DFPT permittivity and Born charges with their ground state (15 atoms, 48 k-points, further k-points of its own for the field's response): 6 s on 16 vCPUs (AMD EPYC).", "r²SCAN+rVV10 single point with band energies, 2 runs (15 atoms, 48 k-points): 8 s (bands at 393 k-points) and 15 s (bands at 77 k-points) on 16 vCPUs.", "r²SCAN+rVV10 single point with band energies, 3 runs (15 atoms, 48 k-points): from 9 s (bands at 1 k-point) to 18 s (bands at 28 k-points) on 4 vCPUs (Intel Xeon), summing to 39 s.", "Together these used 24 vCPU-minutes."]}}